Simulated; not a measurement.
{"formula": "Pt2SbAs", "space_group": "P3m1", "property": "plasma frequency and Fermi velocity", "method": {"name": "r²SCAN", "program": "The DFT code and BoltzTraP2 26.3.1", "known_error": "In our tests on 28 metals, its plasma frequencies missed the measured ones by 13% in the median and were mostly too high, most of all in the magnets Fe and FeSn, at 1.7 and 2.6 times the measured."}, "notes": ["BoltzTraP2 interpolated the bands from 303 irreducible k-points. The sums over the Fermi surface are at 300 K, without spin–orbit coupling. The plasma frequency is Drude's, unscreened. All electrons are taken to have one mean free path λ, which isn't calculated. Correlations that make electrons heavier are left out."], "values": {"plasma_frequency_eV": 6.39, "rms_fermi_velocity_1e5_m_per_s": 9.54, "resistivity_times_mean_free_path_1e-16_ohm_m2": 12.0, "lowest_plasma_frequency_eV": 5.0, "highest_plasma_frequency_eV": 6.98, "resistivity_times_mean_free_path_along_best_axis_1e-16_ohm_m2": 10.1, "resistivity_times_mean_free_path_along_worst_axis_1e-16_ohm_m2": 19.1}, "structure": {"cell": {"a": 3.961, "c": 6.316}, "sites": [["Pt", "1a", 0, 0, 0], ["Pt", "1b", "1/3", "2/3", 0.2501], ["Sb", "1c", "2/3", "1/3", 0.4361], ["As", "1c", "2/3", "1/3", 0.8672]], "relaxed_in": "r²SCAN", "starting_structure": "a calculated one from the Alexandria database"}, "ground_state": {"method": "r²SCAN", "program": "dft", "energy_above_hull_meV_per_atom": 95, "magnetic_order": "none"}, "notes_on_the_results": {"notes": ["The plasma frequency is 6.98 eV in the ab plane and 5.00 along c, with a root mean square of 6.39. On their own k-mesh, these sums have 0.37 states per eV and atom at the Fermi level.", "The resistivity times λ is 10.1 × 10⁻¹⁶ Ω m² in the ab plane and 19.1 along c, with a harmonic mean of 12.0."]}, "run_times": {"this_property": ["r²SCAN single point with band energies, 3 runs (4 atoms, 700 k-points): from 12 s (bands at 101 k-points) to 18 s (bands at 320 k-points) on 4 vCPUs (AMD EPYC), summing to 44 s.", "BoltzTraP2, band interpolation and Boltzmann transport, 2 runs (4 atoms, 4 bands): 12 s (101 irreducible k-points) and 12 s (303 irreducible k-points) on 4 vCPUs (Intel Xeon).", "Together these used 4.5 vCPU-minutes."]}}